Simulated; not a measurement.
{"formula": "Li(O2)4", "space_group": "R-3m", "property": "surface energy and work function", "of": {"face": "(0 2 -2 1)", "terminations": ["Li, with 4 O at 1.09 Å beneath it as cut", "4 O, with 4 O at 0.26 Å beneath it as cut"]}, "method": {"name": "r²SCAN on a slab", "program": "dft", "known_error": "In our r²SCAN tests on four faces of Fe and Ni, work functions were 0.25 to 1.0 eV too low, and Fe's mean surface energy matched measurement; other magnets' are untested."}, "notes": ["The surface stress is rough: in our test on one face of a metal, it went from 0.8 to 1.9 N/m with the mesh and the thickness.", "The moments are sizes, for each element's outermost atoms, however deep those lie. Each is within a sphere whose radius is about 0.4 of its atom's shortest bond, so a change in that bond at the face changes the value by that alone.", "The cut breaks 6.7 Li–O (2.10 Å) bonds per nm², for the two new faces together.", "The slab's two sides differ, so its energy and stress are their means, and any pair of numbers is in the order of the terminations.", "The slab is bare and stoichiometric. A learned potential (PET-OMat) chose its cut and starting positions, from which r²SCAN relaxed it, with its middle held. A reconstruction may have been missed, and no other thickness was tried.", "The remaining notes are on the crystal's structure and ground state.", "r²SCAN can give a metal moments that are too large, or that the real one lacks, and can choose the wrong order."], "caution": "Some of these results are doubtful; see the notes after them.", "structure": {"cell": {"a": 5.764, "c": 11.387}, "sites": [["Li", "3a", 0, 0, 0], ["O", "6c", 0, 0, 0.4472], ["O", "18h", 0.1661, 0.8339, 0.7789]], "relaxed_in": "r²SCAN", "starting_structure": "a calculated one from the Alexandria database", "slab": {"atoms": 45, "thickness_A": 12.2, "surface_cell": {"a": 5.76, "b": 8.29, "gamma": 69.7}}}, "values": {"mean_surface_energy_J_per_m2": 0.26, "work_function_eV": [5.09, 5.22], "mean_tensile_surface_stress_averaged_over_directions_N_per_m": -0.1, "outer_atoms_move_out_from_slab_middle_A": [{"Li": -1.26}, {"O": 0.01}], "moment_within_spheres_of_topmost_atoms_μB": [{"O": {"least": 0.12, "greatest": 0.58}}, {"O": 0.55}], "their_moment_within_spheres_in_the_crystal_μB": [{"O": 0.5}, {"O": 0.5}]}, "ground_state": {"method": "r²SCAN", "program": "dft", "energy_above_hull_meV_per_atom": 56, "magnetic_order": "ferrimagnetic", "kind_of_order_is_decided_in_this_method": false}, "notes_on_the_results": {"notes": ["Relaxing moves Li atoms by up to 1.3 Å, so the values are of a face that has rearranged, and may no longer end as it was cut.", "The final run leaves forces of up to 0.64 eV/Å, so the slab isn't fully relaxed.", "The slab was started in the crystal's magnetic order, and no other was tried, but the spins of some O atoms near a face turned over.", "The atoms of so soft a crystal can stay where the learned potential left them, with forces under the limit, so the outer atoms' moves are unsure.", "Another cut of this face gives 0.28 J/m², as the mean of its two sides.", "The remaining notes are on the crystal's structure and ground state.", "The crystal's relaxation began in space group P1 with 9 atoms in the primitive cell, and ended within 0.03 Å of the higher symmetry of space group R-3m.", "The magnetic order is undecided, since the lowest states are too close to rank with confidence.", "The crystal's O₂ or O₃ groups have unpaired electrons, which r²SCAN spreads into a band. The superoxides of K, Rb and Cs are really insulators (Kováčik et al., 2012, arXiv:1206.1423), and this crystal may well be one too."]}, "run_times": {"this_property": ["The learned potential PET-OMat, first guess at the structure, which DFT may not use (9 atoms): 15 s on 4 vCPUs (Intel Xeon).", "The learned potential PET-OMat, screening and relaxations of candidate slabs, 3 runs (at most 96 atoms): from 94 s (1 face) to 12 min (12 faces) on 16 vCPUs (AMD EPYC), summing to 19 min.", "r²SCAN relaxation in a fixed cell, 5 runs (spin-polarised, cell with vacuum): from 1.8 min (36 atoms, 40 k-points, 10 steps) to 11 min (36 atoms, 40 k-points, 22 steps) on 16 vCPUs, summing to 39 min.", "r²SCAN single point, 8 runs (spin-polarised): from 58 s (27 atoms, 110 k-points, cell with vacuum) to 12 min (45 atoms, 70 k-points, cell with vacuum) on 16 vCPUs, summing to 24 min.", "Together these used 22 vCPU-hours.", "These runs were for 5 cuts of its faces together."]}}